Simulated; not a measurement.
{"step": "MoO2* → MoO* + O*", "covered_by": "O*, 16 in the cell, or 11.8 a nm²", "face": "Mo₃Si(110)", "about": "Part of a network of reactions for the thermal atomic layer deposition of Mo3Si on itself. The slab was cut from the crystal at rev-vdW-DF2's lattice (a = 4.891 Å), and is 6.7 Å thick, with its lowest 44% of atoms held and Si outermost. In rev-vdW-DF2 it had the lowest surface energy of 15 endings of 5 low-index faces that aren't polar, each in its smallest cell, at chemical potentials midway between those of the film's equilibria with its two neighbouring solids. In rev-vdW-DF2's tests of this slab with Cl, CO and an adatom, a finer k-mesh than the energies' moved an energy of adsorption by up to 0.008 eV (0.5%), a wider cell (where the site was the same) by 0.005 eV (0.3%), and more held layers by 0.05 eV (3.1%), where the percentages are of those energies' mean size.", "method": "Plane-wave PAW DFT in our DFT code. rev-vdW-DF2 made the structures and vibrations, from starts that learned potentials proposed, and r²SCAN+rVV10, optB88-vdW and RPBE are single points on those structures. optB88-vdW is close kin to rev-vdW-DF2, so their agreement shows little. RPBE has no dispersion, so it binds large fragments too weakly, to the slab and to each other. A star marks what is adsorbed. Energies are electronic, with no zero-point energy unless they say so. PET-MAD ran with D3 dispersion. The slab is Mo48Si24, with its lowest 32 atoms held, in a cell of 1.35 nm² by 22.5 Å, with a dipole correction. Its k-mesh is 2×2 shifted for structures and 3×3 shifted for energies, which are extrapolated from a Gaussian smearing of 0.2 eV. Each energy had a search for lower electronic states. rev-vdW-DF2's also tested for a magnet, and the other methods have spin only where it found one. In a bond or a structure the slab's atoms are marked (s) and the layer's (l), and z is from the slab's highest atom under the layer alone. Atoms count as bonded within 1.22 times the sum of their covalent radii plus 0.1 Å, and hollows of different stacking aren't told apart. Wavenumbers are with the slab held still, so by the reduced mass the stretch of a bond to one of its atoms is too low, by up to about half where that atom is much the lighter. The layer is held still too, so the stretch of a heavy atom's bond to one of its light atoms can be several times too low. The layer's copies are spectators, and whatever the equation names is added to them. Every structure has that same count, which stay whole on the slab but are arranged anew, and its energy is taken against the layer alone, as its own search arranged it, which needn't be the lowest way. What is added can squeeze the spectators into the rest of a small cell, which can cost more than on a wide face at this coverage. Only a metal atom that is added, bare or in a complex, may bond to spectators, and not if one of its ligands is their like. Any other bond to one counts as another species, and so as another step. Whether such a layer would form, or last at a process's temperature, isn't tested here. Each reactant and product is at its lowest found, in a cell of its own with the whole layer.", "the_layer_alone_in_rev-vdW-DF2": {"copies_by_their_bonds": {"O to 2 Mo and 1 Si": 14, "O to 2 Si": 2}, "it_rebuilds_the_face": "It moves atoms of the slab by up to about 1.1 Å."}, "search": "The learned potential PET-MAD began 18 scans and 40 guesses with the bonds half made, tried tops in 80 further arrangements of the spectators, and refined the lowest. DFT tried 2 of its lowest paths, and a lower one may exist. Moves between sites, of the spectators too, are taken to be faster than the step.", "known_errors": ["Against 15 barriers of small molecules on Ru, Rh, Ir and NiAl, derived from measurements (three are those of functionals that match molecular beams, one of them RPBE), the mean absolute error was 0.41 eV (46% of the mean size) in rev-vdW-DF2, 0.50 (55%) in r²SCAN+rVV10, 0.35 (39%) in optB88-vdW and 0.16 (18%) in RPBE. On average rev-vdW-DF2 put the 7 from the gas 0.56 eV (77%) too low, the 5 splittings on the surface 0.29 eV (31%) too low and the 3 recombinations 0.28 eV (22%) too high. In rev-vdW-DF2, 29 differences between them of over 0.2 eV (0.87 on average) were 58% off, and 86% had the right sign. So rev-vdW-DF2 missed our pass mark (0.2 eV and 25%, with differences under 50% off and 85% right in sign). RPBE met it. Trends between faces are barely tested. No measured case had a halogen, a precursor or a large ligand, or was on Mo or a silicide.", "In all 26 whole reactions that were checked against tabulated enthalpies (of metal halides, carbonyls and RuO₄), all four methods put the way from the gaseous precursor to the film too far uphill, by a mean 1.6 to 1.9 eV a molecule (47% to 57% of the mean size). Their spread doesn't show this error, and how it's shared among the steps is unknown.", "That check is of clean faces. Among spectators only two values were checked, water's binding among O on Ru and CO's barrier to burning among O on Rh (with 0.44 of a layer, against the measured 0.5), and the mean absolute error was 0.18 eV (20% of the mean size) in rev-vdW-DF2, 0.33 (37%) in r²SCAN+rVV10, 0.18 (21%) in optB88-vdW and 0.27 (30%) in RPBE. These are too few for a pass.", "A lower arrangement may exist. A fragment that is no step's reactant has seldom had such a start.", "Of 161 random states and tops on covered faces, a search twice as long from another seed found one lower by over 0.1 eV for 29 (18%), by 1.12 eV at most, and only a higher one for 25. It found one for 1 of the 2 that had none.", "In 14 random cases with no spin in the narrower cells, VASP's r²SCAN+rVV10 gave the saddles' heights over their two ends within 0.008 eV of this program's on average (1.0% of their mean size), and 0.04 eV at worst."], "outcome": "The top is a saddle that was converged on DFT's forces, with a negative curvature along its mode. DFT relaxations from its two sides gave the structures before and after it. Those could stop at 0.05 eV/Å, so either may be a shelf and no true minimum.", "top_above_the_reactants_eV": {"covered": {"rev-vdW-DF2": 1.37, "r²SCAN+rVV10": 1.36, "optB88-vdW": 1.32, "RPBE": 1.52, "range": "0.20 eV, 14% of their mean size (0.05 eV without RPBE)"}, "clean": {"rev-vdW-DF2": 1.22, "r²SCAN+rVV10": 1.28, "optB88-vdW": 1.21, "RPBE": 1.32}}, "top_above_the_products_eV": {"covered": {"rev-vdW-DF2": 0.42, "r²SCAN+rVV10": 0.43, "optB88-vdW": 0.43, "RPBE": 0.48, "range": "0.06 eV, 14% of their mean size (0.01 eV without RPBE)"}, "clean": {"rev-vdW-DF2": 0.41, "r²SCAN+rVV10": 0.38, "optB88-vdW": 0.4, "RPBE": 0.38}}, "reaction_energy_eV": {"covered": {"rev-vdW-DF2": 0.94, "r²SCAN+rVV10": 0.92, "optB88-vdW": 0.89, "RPBE": 1.03, "range": "0.14 eV, 15% of their mean size (0.05 eV without RPBE)", "signs": "agree"}, "clean": {"rev-vdW-DF2": 0.81, "r²SCAN+rVV10": 0.9, "optB88-vdW": 0.82, "RPBE": 0.94}}, "rise_of_the_top_from_the_clean_face_eV": {"r²SCAN+rVV10": 0.27, "optB88-vdW": 0.62, "RPBE": 1.15, "signs": "agree"}, "rates": {"about": "By transition-state theory, at kT/h over the highest in free energy of the top and the two sides, with no tunnelling, diffusion or count of equivalent paths. Where two fragments meet, a constant is per site, and is to be multiplied by both coverages. The adsorbate's atoms vibrate harmonically on a rigid slab, with imaginary modes and those under 50 cm⁻¹ raised to that, which understates the entropy of what is loosely bound. They leave out the layer's own vibrations and the entropy of its arrangements.", "°C": [200, 300, 400], "forward": {"rev-vdW-DF2_zero_point_change_to_the_top_eV": -0.03, "rev-vdW-DF2_prefactor_over_the_top_at_300_°C_per_s": "5.9e+12", "log10_rate_constant_per_s": {"rev-vdW-DF2": [-1.5, 1.0, 2.8], "r²SCAN+rVV10": [-1.4, 1.1, 2.8], "optB88-vdW": [-1.1, 1.4, 3.1], "RPBE": [-3.1, -0.3, 1.6], "range": [2.0, 1.7, 1.5], "range_without_RPBE": [0.4, 0.4, 0.3]}}, "backward": {"rev-vdW-DF2_zero_point_change_to_the_top_eV": -0.02, "rev-vdW-DF2_prefactor_over_the_top_at_300_°C_per_s": "5.9e+12", "log10_rate_constant_per_s": {"rev-vdW-DF2": [8.5, 9.2, 9.8], "r²SCAN+rVV10": [8.4, 9.2, 9.7], "optB88-vdW": [8.3, 9.1, 9.7], "RPBE": [7.8, 8.7, 9.3], "range": [0.7, 0.5, 0.5], "range_without_RPBE": [0.2, 0.1, 0.1]}}}, "in_rev-vdW-DF2": {"apart": {"MoO2*": "Mo to 3 Mo and 3 Si; O to 1 Si (×2)", "MoO*": "Mo to 3 Mo and 3 Si; O to 1 Si", "O*": "O to 1 Mo and 1 Si"}, "along_the_path": {"before": {"eV_against_the_top_on_the_structures_mesh": -1.33, "parting_Mo1–O2_Å": 1.86, "bonded": "Mo to 3 Mo and 3 Si; O to 1 Si (×2)"}, "top": {"eV_against_the_top_on_the_structures_mesh": 0.0, "parting_Mo1–O2_Å": 2.69, "bonded": "Mo to 3 Mo and 3 Si; O to 1 Mo and 1 Si; O to 1 Si"}, "after": {"eV_against_the_top_on_the_structures_mesh": -0.32, "parting_Mo1–O2_Å": 3.16, "bonded": "Mo to 3 Mo and 3 Si; O to 2 Mo and 1 Si; O to 1 Si"}}, "at_the_top": {"bonds_to_the_slab_Å": {"Mo1–Si(s)": [2.33, 2.44, 2.58], "Mo1–Mo(s)": [2.76, 2.8, 2.84], "O2–Si(s)": [1.65], "O2–Mo(s)": [2.14], "O3–Si(s)": [1.64]}, "own_bonds_Å": {"Mo1–O3": 1.95}, "bader_charge_e": -2.06, "bader_charges_e": {"Mo1": 0.59, "O2": -1.34, "O3": -1.31}, "work_function_eV": {"the_layer_alone": 5.89, "with_it": 5.87}, "wavenumbers_cm-1": "139i 157 173 211 261 372 562 685 691", "to_the_nearest_spectators_Å": ["O2–O(l) 2.58", "O3–O(l) 2.86", "O2–O(l) 2.88"], "structure_Å": "Mo1 0.00 0.00 0.39; O2 -0.53 -2.64 0.44; O3 -1.56 0.47 1.47; Mo(s) -0.98 1.01 -2.08; Mo(s) 0.98 -0.46 -2.15; Mo(s) -1.51 -1.72 -1.22; Si(s) 1.16 1.83 -0.47; Si(s) -2.55 0.32 0.17; Si(s) 0.91 -2.18 -0.23; O(l) -1.84 -4.86 0.41; O(l) -3.79 1.34 -0.10; O(l) 2.29 -3.02 -0.04"}}, "doubts": ["Some of these results are doubtful; see the notes after them."], "notes_on_the_results": {"doubts": ["MoO2*, with the layer, moves an atom of the slab by about 1.05 Å, so it doesn't simply lie on the face as that was cut.", "MoO*, with the layer, moves an atom of the slab by about 1.05 Å, so it doesn't simply lie on the face as that was cut.", "O*, with the layer, moves an atom of the slab by about 1.15 Å, so it doesn't simply lie on the face as that was cut.", "The top, with the layer, moves an atom of the slab by about 1.05 Å, so it doesn't simply lie on the face as that was cut."]}, "run_times": ["a search for a fragment's layers with the learned potential PET-MAD (104 atoms): 3,660 s on 16 vCPUs (AMD EPYC).", "anneals by molecular dynamics, and relaxations with a learned potential, and not DFT (88 atoms): 90 s on one shared H100.", "relaxations with a learned potential, and not DFT (88 atoms): 2 s on one shared H100.", "rev-vdW-DF2 relaxation of a slab in our DFT code, 5 runs (88 atoms): 62 to 128 s each on 16 vCPUs (AMD EPYC).", "rev-vdW-DF2 single point on a slab in our DFT code, with a search for lower electronic states, 3 runs (88 to 91 atoms): 33 to 738 s each on 16 vCPUs (AMD EPYC, Intel Xeon).", "a search for a fragment's poses with the learned potential PET-MAD (75 atoms): 308 s on 16 vCPUs (AMD EPYC).", "a search for a step's saddles with the learned potential PET-MAD, 2 runs (75 to 91 atoms): 726 to 1,293 s each on 16 vCPUs (AMD EPYC).", "a search for a fragment's poses among spectators with the learned potential PET-MAD (91 atoms): 530 s on 16 vCPUs (Intel Xeon).", "rev-vdW-DF2 search for a saddle and its ends in our DFT code, with the learned potential PET-MAD choosing the steps (91 atoms): 826 s on 16 vCPUs (AMD EPYC).", "r²SCAN+rVV10 single point on a slab in our DFT code, with a search for lower electronic states, 2 runs (88 to 91 atoms): 220 to 542 s each on 16 vCPUs (AMD EPYC, Intel Xeon).", "optB88-vdW single point on a slab in our DFT code, with a search for lower electronic states, 2 runs (88 to 91 atoms): 39 to 63 s each on 16 vCPUs (AMD EPYC).", "RPBE single point on a slab in our DFT code, with a search for lower electronic states, 2 runs (88 to 91 atoms): 46 to 64 s each on 16 vCPUs (AMD EPYC).", "rev-vdW-DF2 force constants of an adsorbate by finite differences in our DFT code (91 atoms): 1,291 s on 16 vCPUs (Intel Xeon)."]}